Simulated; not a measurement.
{"formula": "Si", "space_group": "P6_3/mmc", "property": "effective masses", "method": {"name": "r²SCAN without spin–orbit coupling or phonons, as the bare bands' conductivity masses, averaged over each edge's carriers at 300 K", "program": "The DFT code and BoltzTraP2 26.3.1", "known_error": "In our tests against HSE06 with spin–orbit coupling, r²SCAN's mean masses were 8% off for the electrons of 12 semiconductors and 13% off for the holes of nine, which were mostly too light."}, "notes": ["A carrier's mass is the harmonic mean over directions.", "The distance to the next band is the least at one k-point, among the states within 0.1 eV of the edge."], "caution": "The crystal's structure or ground state is in some doubt; see the notes after the results.", "structure": {"cell": {"a": 3.832, "c": 6.341}, "sites": [["Si", "4f", "1/3", "2/3", 0.0631]], "relaxed_in": "r²SCAN", "starting_structure": "a calculated one from the Materials Project"}, "values": {"electron_mass_mₑ": 0.28, "electron_masses_by_direction_mₑ": {"in the ab plane": 0.2, "along c": 1.1}, "electron_density_of_states_mass_mₑ": 1.1, "effective_density_of_conduction_states_at_300_K_per_cm3": 2.7e+19, "conduction_bottom_at": "M", "distance_to_the_next_conduction_band_eV": 1.22, "hole_mass_mₑ": 0.4, "hole_masses_by_direction_mₑ": {"in the ab plane": 0.35, "along c": 0.56}, "hole_density_of_states_mass_mₑ": 0.64, "effective_density_of_valence_states_at_300_K_per_cm3": 1.3e+19, "valence_top_at": "Γ", "distance_to_the_next_valence_band_eV": 0.0}, "measured": ["Measured on Si (phase not stated): electron mass 0.19 m_e (lowest value of the anisotropic mass).", "Measured on Si (phase not stated): electron mass 0.19 m_e (smallest effective mass).", "Measured on Si (phase not stated): electron mass 0.19 m_e (light electrons (smaller of two masses)).", "Measured on Si (Fd-3m): electron mass 0.26 mₑ (a conductivity mass).", "Measured on Si (Fd-3m): hole mass 0.49 m_e (300 K).", "Measured on Si (phase not stated): hole mass 0.16 m_e (smallest effective mass).", "Measured on Si (Fd-3m): hole mass 0.5 m_e (density-of-states).", "Measured on Si (phase not stated): hole mass 0.16 m_e (lowest hole mass)."], "ground_state": {"method": "r²SCAN", "program": "dft", "energy_above_hull_meV_per_atom": 13, "magnetic_order": "none"}, "notes_on_the_results": {"notes": ["Two bands meet at the valence top.", "The remaining notes are on the crystal's structure and ground state.", "Another structure of this formula, a measured one (COD 4104917) in space group Fd-3m, lies 13 meV per atom below the crystal.", "At its size, the gap in r²SCAN is typically 20 to 40% too narrow, by our tests, and can be under half the real one."]}, "run_times": {"this_property": ["r²SCAN single point with band energies, 6 runs (4 atoms, 320 k-points): from 2 s (bands at 64 k-points) to 5 s (bands at 320 k-points) on 4 vCPUs, summing to 23 s.", "BoltzTraP2, band interpolation and Boltzmann transport (4 atoms, 5 bands, 617 irreducible k-points): 70 s on 4 vCPUs (AMD EPYC).", "Together these used 6.2 vCPU-minutes."]}}